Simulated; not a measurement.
{"formula": "AgGeSbO5", "space_group": "C2/c", "property": "point defect", "of": {"defect": "N on O's site", "site": ["O", "8f", 0.1061, 0.2003, 0.6164]}, "method": {"name": "DD-RSH-CAM supercell at one k-point, with the atoms held where r²SCAN left them after a search in PBEsol, and corrected for its size", "program": "VASP 6.6.1, with our DFT code for the band gap and the permittivities, and pydefect 0.10.1 for the correction", "known_error": "Four deep acceptors' levels were 0.4 to 1.2 eV deeper than measured."}, "notes": ["VASP then ran DD-RSH-CAM on four of the defect's structures and on the perfect cell, with the atoms held. Those are the states that were stable in r²SCAN or might become so, and the hybrid hasn't tested any other charge. The valence-band top is the perfect cell's highest level, moved by r²SCAN's step from its k-point to the true top, and the gap of 3.7 eV is DD-RSH-CAM's by our DFT code. These values leave out spin–orbit coupling, which narrows the ground state's gap by 0.05 eV. DD-RSH-CAM's share of exact exchange falls from 100% at short range to 25% at long range, which is the inverse of the crystal's electronic permittivity, and is half way between at 0.3 Å.", "Only the nearest neighbours are listed, so longer bonds may be left out.", "The remaining notes are on the crystal's structure and ground state.", "r²SCAN puts Cu's and Ag's filled d levels too high, so such a compound's gap is typically 0.8 to 1.5 eV too narrow, and can close."], "caution": "Some of these results are doubtful; see the notes after them.", "structure": {"cell": {"a": 6.84, "b": 8.999, "c": 7.301, "beta": 115.1}, "sites": [["Ag", "4e", 0, 0.3361, 0.25], ["Ge", "4e", 0, 0.6876, 0.25], ["Sb", "4a", 0, 0, 0], ["O", "4e", 0, 0.0754, 0.25], ["O", "8f", 0.1061, 0.2003, 0.6164], ["O", "8f", 0.1964, 0.4319, 0.9195]], "relaxed_in": "r²SCAN", "starting_structure": "a calculated one from the Alexandria database"}, "values": {"host_band_gap_eV": 3.74, "stable_charges": [1, 0, -1], "transition_levels": [{"charges": "+1/0", "above_valence_band_eV": 0.33, "below_conduction_band_eV": 3.41}, {"charges": "0/-1", "above_valence_band_eV": 2.36, "below_conduction_band_eV": 1.39}]}, "ground_state": {"method": "r²SCAN", "program": "our DFT code", "energy_above_hull_meV_per_atom": 17, "magnetic_order": "none"}, "notes_on_the_results": {"notes": ["Charges from +1 to −1 were calculated, in a supercell of 80 atoms whose images lie 10.3 Å apart. There, at one mean-value k-point, away from Γ, VASP relaxed eleven defect structures with PBEsol, and then, with r²SCAN, the best at each charge that the defect held. A relaxation stops, often at its first step in the second functional, once it is predicted to gain under 4 meV more in the first or 8 meV in the second, and that gain is counted. One that runs out of steps may have up to 50 meV left. The size correction (after Kumagai and Oba) uses a static permittivity of 9.2 to 12.0 by axis. Of three sites it is on the one that is lowest at a charge of −1, by 0.16 and 0.54 eV in PBEsol. Its other charges were started only there, and on another site its levels may differ.", "As the Fermi level rises through the gap, the defect's charge goes from +1 to 0, then −1. (+1/0) lies 0.33 eV above the valence-band top and 3.41 eV below the conduction-band bottom. (0/−1) lies 2.36 eV above the valence-band top and 1.39 eV below the conduction-band bottom.", "Counting from the valence-band top, the study from r²SCAN's energies, in HSE06's gap of 2.1 eV, has (+1/0) at 0.69 eV; (0/−1) at 1.64 eV. That puts (+1/0) 1.41 eV and (0/−1) 0.47 eV below HSE06's conduction-band bottom. Not all of that study's levels are settled.", "At a charge of −1, it has 1 Ge at 1.79 Å, 1 Sb at 1.98 Å and 2 Ag at 2.25 to 2.33 Å, where O had 1 Ge at 1.76 Å and 1 Sb at 1.99 Å. At a charge of 0, with one unpaired electron and 50% of the atoms' spin on one N, it has 1 Ge at 1.83 Å, 1 Sb at 2.05 Å and 2 Ag at 2.25 Å, where O had 1 Ge at 1.76 Å and 1 Sb at 1.99 Å. At a charge of +1, it has 1 Ge at 1.86 Å, 1 Sb at 2.07 Å and 2 Ag at 2.19 to 2.22 Å, where O had 1 Ge at 1.76 Å and 1 Sb at 1.99 Å.", "At a charge of +1, DD-RSH-CAM leaves a force of 2.0 eV/Å, net of any in the perfect cell, on an atom, so that state might gain up to some tenths of an eV by relaxing.", "In the study in r²SCAN, the last hole at a charge of +1 is bound hardly more deeply, if at all, than one that traps itself in the perfect crystal, which gains 0.65 eV with its self-interaction avoided. So it may belong or pass to the host, and that charge may not be stable. In our tests on nine oxides of Zn, Cd or main-group metals, DD-RSH-CAM's gap was always wider than the measured one, by 0.7 eV on average. So this gap may be too wide, and levels may lie nearer one edge or both than is given."]}, "run_times": {"this_property": ["Our DFT code, r²SCAN DFPT permittivity and Born charges with their ground state (16 atoms, 120 k-points, further k-points of its own for the field's response): 89 s on 16 vCPUs (AMD EPYC).", "Our DFT code, RPA@r²SCAN dielectric matrix at one q-point with its ground state (16 atoms, 3 k-points, 849 empty bands, 150 eV screening cutoff): 10 s on 16 vCPUs (AMD EPYC).", "Our DFT code, DD-RSH-CAM single point (16 atoms, 84 k-points): 83 s on 16 vCPUs (AMD EPYC).", "Our DFT code, DD-RSH-CAM's screened stand-in single point with band energies (16 atoms, 84 k-points, bands at 2 k-points): 2.1 min on 16 vCPUs (AMD EPYC).", "Our DFT code, r²SCAN single point (16 atoms, 48 k-points): 9 s on 4 vCPUs (Intel Xeon).", "Our DFT code, HSE06 single point with band energies (16 atoms, 84 k-points, bands at 2 k-points): 87 s on 16 vCPUs (AMD EPYC).", "Our DFT code, r²SCAN single point with band energies (16 atoms, 100 k-points, bands at 4 k-points): 13 s on 4 vCPUs (Intel Xeon).", "Our DFT code, r²SCAN DFPT Γ-point phonons, permittivity and Born charges with their ground state (16 atoms, 120 k-points, further k-points of its own for the field's response): 1.9 min on 16 vCPUs (AMD EPYC).", "pydefect, finite-size charge corrections, 18 runs: 2 to 4 s each on 4 vCPUs (AMD EPYC), summing to 47 s.", "Its runs, timed or not, include those on the perfect crystal, and the semilocal search for the defect's structures."]}}